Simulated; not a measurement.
{"formula": "MgGa2Te4", "space_group": "P-42m", "property": "spin–orbit splittings at the band edges", "method": {"name": "r²SCAN with spin–orbit coupling", "program": "dft", "known_error": "In our tests on 11 semiconductors with no atom heavier than tellurium, r²SCAN's split-off energies were typically 5% under the measured ones (in Carrier and Wei, arXiv:cond-mat/0403409), while its gaps are usually too narrow, and its spin splittings have had only one test against measurement (Sakano et al., arXiv:1205.3005)."}, "notes": ["The bands, and so the gap, were made self-consistent with spin–orbit coupling, with no atom moved.", "The remaining notes are on the crystal's structure and ground state.", "Without spin–orbit coupling, a narrow gap in r²SCAN+rVV10 of a compound of Sb, Te, Hg or Tl can be too wide as well as too narrow.", "With spin–orbit coupling a gap in r²SCAN+rVV10 is usually too narrow, so it needn't be nearer the real one than the gap without."], "caution": "The crystal's structure or ground state is in some doubt; see the notes after the results.", "values": {"r²SCAN_gap_without_the_coupling_eV": 1.09, "r²SCAN_gap_with_the_coupling_eV": 0.86, "valence_top_at": "Γ", "conduction_bottom_at": "Γ", "valence_spin_splitting_meV": 6, "valence_spin_splitting_coefficient_α_eV_Å": 0.25, "conduction_spin_splitting_meV": 0, "conduction_spin_splitting_coefficient_α_eV_Å": 0.3}, "structure": {"cell": {"a": 5.962, "c": 6.263}, "sites": [["Mg", "1a", 0, 0, 0], ["Ga", "2f", 0.5, 0, 0.5], ["Te", "4n", 0.2722, 0.2722, 0.2463]], "relaxed_in": "r²SCAN+rVV10", "starting_structure": "a calculated one from the Alexandria database"}, "ground_state": {"method": "r²SCAN+rVV10", "program": "dft", "energy_above_hull_meV_per_atom": 20, "magnetic_order": "none"}, "notes_on_the_results": {"notes": ["Without the coupling, neither edge is a threefold level that lies clear of the other bands, so no split-off energy is given.", "Spins at the valence edge: the band's two branches lie 5.7 meV apart. The edge lies 0.013 Å⁻¹ from Γ, where time reversal makes them meet, and under 1 meV higher than the band there. Near Γ they part by 2αk, with a linear coefficient α of 0.25 eV Å across [0 0 1] and next to nothing along it. The two branches carry next to no spin.", "Spins at the conduction edge: the band's two branches lie within 1 meV of each other. Near Γ they part by 2αk, with a linear coefficient α of 0.30 eV Å across [0 0 1] and next to nothing along it. The spins turn the opposite way to k as k goes round the point, in Dresselhaus's pattern. Their component along any one axis makes up at most 50% of their squared length, with each direction of k weighted by its splitting squared. Rashba's pattern makes up 0% of the spins' squared length, with the same weights.", "The remaining notes are on the crystal's structure and ground state.", "The crystal lies 20 meV per atom above another structure of this formula, one built by analogy with a form of ZnGa₂Te₄, in space group I-4."]}, "run_times": {"this_property": ["r²SCAN single point, 2 runs (7 atoms): 7 s (48 k-points) and 10 s (192 k-points) on 4 vCPUs (AMD EPYC).", "r²SCAN single point with band energies, 2 runs (7 atoms, 48 k-points): 9 s (bands at 13 k-points) and 15 s (bands at 55 k-points) on 4 vCPUs (AMD EPYC).", "r²SCAN+SOC single point with band energies (7 atoms, 48 k-points, with a search for the band edges over many further k-points): 25 s on 16 vCPUs (AMD EPYC).", "Together these used 9.4 vCPU-minutes."]}}